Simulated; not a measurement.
{"material": "amorphous SiO₂/largely crystalline HfO₂ with an oxide layer of 50% Tb and 50% W", "family": "dipole layers between amorphous silica and largely crystalline hafnia", "design": {"dopant": "W", "codopant": "Tb", "share": 50}, "added_cations_1e14_per_cm2": {"Tb": 3.63, "W": 3.63}, "method": "Learned potentials made this structure. NEP89 quenched the two films, and PET-MAD relaxed them, and then, with every mass set to 25 u, melted the middle of the stack at 5000 K, held it at 3200 K for 4.5 ps, cooled it to 1400 K in 9 ps and then to 100 K, and relaxed it. r²SCAN in our DFT code at 500 eV (PAW, Γ point, dipole correction) then relaxed it for up to 12 steps, towards 0.12 eV/Å. Atoms tagged 0 stayed where the potentials put them, and those tagged 2 moved as one body. The undoped stacks' and crystalline oxides' values were calculated beforehand in our DFT code, with the same PAW files. A threshold shift is the vacuum step of a blank, which is the same stack with a layer of HfO₂, less this stack's. The learned potential is poor for open 4f shells, so it melted Y in place of Tb, and only the DFT relaxation tells the two apart. There Tb is trivalent, with its 4f electrons held in the core, so their levels are left out of the gap.", "check_against_measurements": "This method missed its check: for six elements, differences between mean shifts were 0.32 V off, where 0.25 was allowed and predicting no change gives 0.44. That supports a large change's direction, and not its size. The other quantities are unchecked. No measured shift was compared for Tb. No measured shift was compared for W.", "limits": "There is no silicon channel, gate metal or fixed charge, and the layer was put at the interface by hand. The potentials have no explicit long-range electrostatics. PET-MAD's energies favour large dipoles more than r²SCAN's do, so it probably exaggerates differences between layers. The slab's free faces can set its gap. The melt's height is fixed by an assumed volume for each oxide, which the added thickness mostly repeats.", "note": "This is one small glass. Its step scatters from glass to glass by 0.6 to 1.2 V, depending on the layer, so only the mean of many is a prediction. A state's shares are as our DFT code divides it among the atoms, and another division would give other shares.", "caution": "Some of these results are doubtful; see the notes after them.", "zero_of_the_shifts": "The blank only adds HfO₂ to HfO₂, which should shift nothing, yet its vacuum step lies 0.26 ± 0.05 V from that of the stack with no layer, for an unknown cause. So the zero of these shifts is unsure by about that much, and those from the blank were mostly more negative than the measured ones. This layer's mean shift is negative from the blank and positive from the stack with no layer, so the calculation doesn't show which way it moves a threshold.", "threshold_shift_of_all_cells_V": {"mean": -0.208, "standard_error": 0.063, "cells": 125, "mean_from_the_stack_with_no_layer": 0.048}, "r2SCAN": {"vacuum_step_hafnia_less_silica_eV": -1.665, "slab_gap_eV": 3.227, "highest_filled_state_shares": {"O": 0.94, "Si": 0.04, "Hf": 0.0, "Tb": 0.01, "W": 0.0}, "lowest_empty_state_shares": {"O": 0.39, "Si": 0.0, "Hf": 0.02, "Tb": 0.05, "W": 0.53}, "threshold_shift_V": 0.021, "largest_force_left_eV_per_angstrom": 1.343, "dopants": {"Tb": {"effective_coordination_number": 5.4, "oxygen_bond_angstrom": 2.299, "share_of_its_oxygens_on_Si": 0.35, "share_of_its_oxygens_on_Hf": 0.3}, "W": {"effective_coordination_number": 4.12, "oxygen_bond_angstrom": 1.816, "share_of_its_oxygens_on_Si": 0.06, "share_of_its_oxygens_on_Hf": 0.41}}, "Si_O_Si_bridges": 44, "oxygens_on_one_Si": 8, "O_O_bonds": 0}, "structure_from_the_learned_potentials": {"cell_angstrom": [10.5, 10.5, 30.0], "elements": "O Si Si O O Si Si O O Si O O Si O O O O O Si O O O O O O O O O Si O O Si O O O Si Si O O O Si O O O Si O O Si O O Si Si Si O Si O O O O Si O O Si Si Si O Si Si O O O O O O Hf O Hf Hf O O O O Hf Hf O Hf O O O O O O Hf Hf O O Hf Hf O O Hf O O Hf Hf O O O O Hf Hf O O Hf O O Hf O O O O O Hf O O Hf O Hf O Hf O O O O Hf O O O Hf O O O O Hf O O O O O O O O O O Tb W O W O O O Tb Tb O W W O O O Tb", "tags": "01110100000101101000111101010101000000001111011110100011100101011101100111221122212122111222121122112212222111121121112212121211122222121122112111111111111111111111111111", "positions_angstrom": [[0.079, 10.281, 7.754], [7.863, 1.438, 11.621], [6.883, 1.623, 14.439], [1.196, 3.6, 9.971], [1.404, 2.57, 7.55], [6.592, 2.724, 9.197], [5.028, 10.358, 7.118], [2.867, 2.865, 5.44], [10.083, 4.404, 7.773], [9.795, 4.608, 6.162], [2.537, 8.238, 8.522], [7.251, 1.482, 10.104], [1.362, 2.436, 5.928], [1.231, 1.314, 11.61], [4.439, 0.322, 11.041], [9.0, 10.304, 5.595], [8.199, 7.683, 11.763], [5.268, 10.115, 8.697], [1.043, 3.939, 8.35], [8.203, 4.44, 5.811], [8.73, 9.239, 9.537], [9.494, 5.171, 10.824], [2.546, 1.008, 9.466], [0.941, 9.398, 10.096], [4.459, 1.349, 6.814], [9.275, 4.149, 16.512], [0.972, 0.906, 5.538], [4.181, 8.231, 10.409], [0.024, 10.211, 6.116], [1.124, 7.285, 16.892], [4.045, 9.175, 6.585], [3.866, 1.632, 10.265], [6.815, 3.069, 7.594], [0.403, 8.743, 5.595], [2.076, 5.134, 7.955], [9.358, 0.05, 8.806], [3.682, 5.298, 8.177], [0.218, 3.483, 5.402], [10.279, 6.094, 5.712], [7.656, 1.917, 5.475], [8.301, 4.232, 11.17], [3.126, 6.516, 12.226], [6.782, 1.629, 12.807], [3.331, 2.768, 11.286], [0.621, 7.326, 6.335], [4.059, 5.602, 9.782], [8.527, 10.442, 11.841], [5.043, 9.576, 10.209], [6.452, 9.224, 10.861], [2.228, 7.192, 6.124], [7.127, 6.618, 12.428], [4.264, 2.882, 6.286], [7.805, 0.562, 6.34], [8.265, 0.832, 7.885], [1.141, 0.501, 10.188], [5.02, 2.366, 9.408], [7.177, 4.012, 9.99], [6.435, 10.212, 6.336], [4.238, 3.925, 7.543], [4.13, 6.714, 10.981], [4.31, 6.599, 7.423], [1.136, 6.866, 10.35], [3.308, 7.849, 7.133], [1.704, 2.879, 11.399], [1.112, 7.958, 9.225], [10.149, 1.074, 9.762], [7.058, 3.302, 6.023], [8.031, 9.133, 10.998], [1.274, 3.734, 12.67], [5.545, 3.432, 5.406], [0.199, 7.421, 7.92], [8.792, 2.767, 11.745], [9.217, 7.355, 20.951], [0.877, 6.796, 14.06], [4.131, 3.788, 23.073], [0.249, 3.791, 24.547], [5.533, 5.439, 18.365], [3.109, 9.014, 20.422], [5.546, 5.543, 22.59], [3.016, 5.538, 22.785], [2.69, 0.287, 24.595], [4.328, 4.83, 14.42], [6.794, 2.038, 24.173], [10.283, 9.028, 20.384], [8.268, 5.539, 22.785], [6.795, 9.037, 24.173], [6.086, 1.897, 17.467], [0.966, 2.219, 18.99], [2.557, 2.593, 14.86], [7.94, 7.287, 24.597], [5.5, 3.791, 24.545], [5.543, 2.041, 22.588], [2.356, 3.783, 18.35], [1.546, 9.036, 24.175], [6.959, 8.889, 17.445], [1.113, 5.248, 19.041], [1.545, 5.537, 24.175], [4.132, 7.289, 23.074], [5.55, 8.443, 15.274], [9.031, 5.87, 18.717], [1.545, 2.038, 24.173], [0.249, 0.291, 24.546], [3.478, 2.129, 19.112], [9.382, 3.788, 23.073], [9.381, 7.29, 23.073], [0.248, 7.293, 24.549], [0.294, 2.042, 22.589], [9.922, 9.805, 18.496], [1.434, 7.774, 20.16], [8.139, 5.171, 15.05], [8.092, 5.629, 20.351], [3.018, 9.037, 22.785], [9.268, 0.294, 20.962], [10.364, 5.666, 17.365], [7.94, 0.287, 24.596], [1.324, 4.237, 16.662], [7.584, 3.12, 17.397], [2.334, 3.758, 20.915], [2.69, 7.285, 24.598], [3.017, 2.04, 22.784], [6.945, 3.99, 19.137], [8.267, 9.039, 22.785], [2.226, 1.741, 20.715], [2.691, 3.788, 24.599], [4.461, 9.257, 18.972], [9.381, 0.289, 23.072], [3.819, 0.401, 20.974], [5.015, 0.872, 18.788], [4.579, 10.412, 16.867], [4.13, 0.289, 23.072], [5.498, 0.293, 24.546], [0.296, 5.543, 22.591], [8.267, 2.039, 22.783], [5.498, 7.292, 24.548], [8.177, 1.919, 20.403], [0.295, 9.042, 22.589], [6.631, 4.901, 16.647], [3.747, 7.204, 21.012], [6.796, 5.537, 24.175], [5.546, 9.042, 22.59], [9.06, 6.722, 15.992], [8.865, 3.787, 20.993], [7.941, 3.787, 24.598], [2.274, 5.809, 20.615], [1.758, 0.125, 17.445], [2.796, 8.49, 14.874], [4.613, 7.032, 17.34], [10.27, 1.465, 16.276], [6.47, 1.088, 20.068], [10.269, 9.215, 15.096], [4.026, 3.754, 17.001], [7.432, 5.031, 12.354], [5.268, 2.005, 14.777], [7.414, 0.219, 14.952], [4.316, 7.01, 14.045], [0.25, 0.842, 17.87], [8.86, 1.943, 18.537], [1.102, 8.039, 15.268], [1.432, 10.346, 20.397], [6.425, 6.48, 19.703], [3.689, 5.134, 19.22], [0.623, 5.754, 12.059], [7.994, 8.709, 15.421], [7.154, 6.866, 14.042], [5.238, 8.756, 17.057], [4.096, 3.285, 15.269], [9.683, 4.789, 13.933], [7.652, 2.916, 15.076], [5.559, 6.77, 11.96], [0.316, 3.233, 14.898]]}, "structure_after_r2SCAN": {"cell_angstrom": [10.5, 10.5, 30.0], "elements": "O Si Si O O Si Si O O Si O O Si O O O O O Si O O O O O O O O O Si O O Si O O O Si Si O O O Si O O O Si O O Si O O Si Si Si O Si O O O O Si O O Si Si Si O Si Si O O O O O O Hf O Hf Hf O O O O Hf Hf O Hf O O O O O O Hf Hf O O Hf Hf O O Hf O O Hf Hf O O O O Hf Hf O O Hf O O Hf O O O O O Hf O O Hf O Hf O Hf O O O O Hf O O O Hf O O O O Hf O O O O O O O O O O Tb W O W O O O Tb Tb O W W O O O Tb", "tags": "01110100000101101000111101010101000000001111011110100011100101011101100111221122212122111222121122112212222111121121112212121211122222121122112111111111111111111111111111", "positions_angstrom": [[0.079, 10.281, 7.754], [7.939, 1.484, 11.518], [6.658, 1.693, 14.174], [1.169, 3.599, 9.956], [1.404, 2.57, 7.55], [6.61, 2.778, 9.201], [5.028, 10.358, 7.118], [2.867, 2.865, 5.44], [10.083, 4.404, 7.773], [9.795, 4.608, 6.162], [2.537, 8.238, 8.522], [7.347, 1.535, 10.01], [1.362, 2.436, 5.928], [1.217, 1.363, 11.604], [4.424, 0.354, 11.039], [9.0, 10.304, 5.595], [8.151, 7.731, 11.774], [5.268, 10.115, 8.697], [1.043, 3.939, 8.35], [8.203, 4.44, 5.811], [8.727, 9.239, 9.531], [9.513, 5.248, 10.833], [2.552, 1.05, 9.469], [0.948, 9.435, 10.082], [4.459, 1.349, 6.814], [8.928, 4.216, 16.279], [0.972, 0.906, 5.538], [4.119, 8.279, 10.426], [0.024, 10.211, 6.116], [0.734, 7.502, 16.877], [4.045, 9.175, 6.585], [3.871, 1.675, 10.276], [6.815, 3.069, 7.594], [0.403, 8.743, 5.595], [2.076, 5.134, 7.955], [9.358, 0.05, 8.806], [3.682, 5.298, 8.177], [0.218, 3.483, 5.402], [10.279, 6.094, 5.712], [7.656, 1.917, 5.475], [8.334, 4.297, 11.176], [3.086, 6.546, 12.224], [6.748, 1.666, 12.555], [3.318, 2.814, 11.279], [0.621, 7.326, 6.335], [3.981, 5.61, 9.769], [8.56, 10.481, 11.791], [5.014, 9.598, 10.213], [6.434, 9.265, 10.861], [2.228, 7.192, 6.124], [7.01, 6.681, 12.329], [4.264, 2.882, 6.286], [7.805, 0.562, 6.34], [8.265, 0.832, 7.885], [1.146, 0.539, 10.184], [5.048, 2.404, 9.442], [7.192, 4.061, 10.017], [6.435, 10.212, 6.336], [4.238, 3.925, 7.543], [4.053, 6.739, 10.944], [4.31, 6.599, 7.423], [1.142, 6.917, 10.354], [3.308, 7.849, 7.133], [1.696, 2.93, 11.384], [1.108, 7.986, 9.216], [10.15, 1.093, 9.745], [7.058, 3.302, 6.023], [8.012, 9.172, 10.984], [1.264, 3.808, 12.643], [5.545, 3.432, 5.406], [0.199, 7.421, 7.92], [8.843, 2.824, 11.74], [8.67, 7.538, 20.542], [0.991, 7.057, 14.136], [3.605, 3.959, 22.653], [-0.277, 3.962, 24.128], [5.084, 5.691, 17.885], [2.582, 9.179, 19.912], [5.02, 5.714, 22.171], [2.491, 5.709, 22.365], [2.165, 0.458, 24.176], [4.162, 4.605, 14.307], [6.269, 2.208, 23.754], [9.736, 9.172, 19.989], [7.742, 5.71, 22.366], [6.27, 9.208, 23.754], [5.395, 2.344, 16.908], [0.608, 2.29, 18.48], [2.399, 2.529, 15.06], [7.414, 7.458, 24.178], [4.974, 3.962, 24.126], [5.018, 2.212, 22.168], [2.041, 3.994, 17.994], [1.02, 9.207, 23.755], [6.254, 9.115, 17.038], [0.649, 5.323, 18.747], [1.019, 5.708, 23.756], [3.606, 7.459, 22.655], [5.271, 8.839, 14.662], [8.597, 5.946, 18.395], [1.019, 2.208, 23.754], [-0.276, 0.462, 24.127], [3.046, 2.229, 18.662], [8.857, 3.959, 22.654], [8.856, 7.461, 22.654], [-0.277, 7.464, 24.13], [-0.231, 2.213, 22.17], [9.234, 9.924, 18.113], [0.9, 7.93, 19.794], [7.892, 5.245, 14.741], [7.548, 5.799, 19.953], [2.492, 9.208, 22.366], [8.748, 0.464, 20.566], [9.978, 5.804, 17.074], [7.415, 0.458, 24.176], [1.02, 4.505, 16.338], [7.181, 3.343, 17.072], [2.002, 3.898, 20.455], [2.164, 7.456, 24.178], [2.491, 2.211, 22.365], [6.407, 4.183, 18.774], [7.741, 9.21, 22.366], [1.766, 1.876, 20.264], [2.165, 3.958, 24.179], [3.775, 9.432, 18.331], [8.855, 0.46, 22.653], [3.317, 0.519, 20.533], [4.53, 1.018, 18.283], [4.134, 10.781, 16.341], [3.605, 0.46, 22.653], [4.973, 0.463, 24.126], [-0.23, 5.714, 22.171], [7.742, 2.21, 22.364], [4.973, 7.462, 24.129], [7.655, 2.083, 20.031], [-0.23, 9.212, 22.17], [6.347, 5.135, 16.297], [3.257, 7.437, 20.596], [6.27, 5.708, 23.755], [5.02, 9.212, 22.171], [8.739, 6.832, 15.75], [8.34, 3.941, 20.594], [7.415, 3.958, 24.178], [1.8, 5.998, 20.221], [1.112, -0.222, 17.02], [2.777, 8.736, 15.13], [4.259, 7.125, 16.512], [9.914, 1.594, 15.983], [5.998, 1.209, 19.503], [10.086, 9.313, 14.919], [3.752, 4.029, 16.833], [7.459, 5.103, 12.388], [4.997, 1.865, 14.247], [7.296, 0.398, 14.827], [4.178, 6.846, 14.131], [-0.201, 0.86, 17.533], [8.37, 2.098, 18.19], [1.003, 8.338, 15.328], [0.886, 10.529, 19.881], [5.968, 6.738, 19.227], [3.22, 5.489, 18.816], [0.632, 5.897, 12.138], [7.703, 8.834, 15.282], [6.835, 6.956, 13.923], [4.606, 9.034, 16.352], [4.044, 3.11, 15.249], [9.628, 4.986, 13.835], [7.255, 3.08, 14.828], [5.53, 6.66, 11.724], [0.176, 3.326, 14.698]]}, "notes_on_the_results": {"known_limit": "Where our DFT code holds a lanthanide's 4f shell in the core, it uses pslibrary's PAW files with an added f projector. That projector was set by agreement with VASP, so a repeat in VASP isn't wholly independent. "}, "run_times": ["melt and quench of 2 cells with the learned potential PET-MAD, 64 runs (170 atoms): 2,822 to 5,839 s each on 4 vCPUs (AMD EPYC, Intel Xeon).", "r²SCAN relaxation in our DFT code, 128 runs (170 atoms): 163 to 1,241 s each on 16 vCPUs (AMD EPYC, Intel Xeon).", "HSE06 single point in our DFT code, 3 runs (170 atoms): 606 to 1,069 s each on 16 vCPUs (AMD EPYC, Intel Xeon)."]}